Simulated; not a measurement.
{"formula": "YCu2F6", "space_group": "C2/m", "property": "band gap", "method": {"name": "HSE06, without phonons or spin–orbit coupling", "program": "dft", "known_error": "In our tests HSE06 and r²SCAN disagreed on which magnets are half-metals, as on Co₂MnSi and Co₂FeSi, and we have no test of one spin's gap against measurement."}, "notes": ["HSE06 exaggerates a metal's splitting of the spins, and can make a half-metal of one that really has no such gap, or no moments.", "The calculation keeps the crystal's symmetry, so it could miss a gap that needs orbitals or charges to order, or atoms to pair.", "The remaining notes are on the crystal's structure and ground state.", "Without a U, r²SCAN can turn an insulating oxide or halide with moments into a metal.", "r²SCAN can give a metal moments that are too large, or that the real one lacks, and can choose the wrong order."], "caution": "The crystal's structure or ground state is in some doubt; see the notes after the results.", "values": {"band_gap_eV": 0.0, "gap_of_one_spin_eV": 5.33, "sizes_of_the_largest_moments_within_atomic_spheres_μB": {"Cu": 0.44}}, "structure": {"cell": {"a": 10.804, "b": 3.926, "c": 7.133, "beta": 126.32}, "sites": [["Y", "2a", 0, 0, 0], ["Cu", "4i", 0.1815, 0, 0.6327], ["F", "4i", -0.0009, 0, 0.3069], ["F", "4i", 0.2585, 0, 0.3312], ["F", "4i", 0.3717, 0, 0.9571]], "relaxed_in": "r²SCAN", "starting_structure": "a calculated one from the Alexandria database"}, "ground_state": {"method": "r²SCAN", "program": "dft", "energy_above_hull_meV_per_atom": 120, "band_gap_eV": 0.0, "magnetic_order": "ferromagnetic", "kind_of_order_is_decided_in_this_method": false}, "notes_on_the_results": {"notes": ["It is a half-metal in HSE06: the majority spin has a gap of 5.33 eV, with the Fermi level about 3.1 eV above the gap's lower edge.", "In r²SCAN it is a half-metal too.", "The remaining notes are on the crystal's structure and ground state.", "The magnetic order is undecided, since the lowest states are too close to rank with confidence."]}, "run_times": {"this_property": ["HSE06 single point with band energies, 2 runs (9 atoms, 135 k-points, bands at 11 k-points, spin-polarised): 5.8 min each on 16 vCPUs (AMD EPYC).", "PBEsol+U single point, 2 runs (9 atoms, 24 k-points, spin-polarised): 7 s each on 4 vCPUs (AMD EPYC).", "PBEsol+U search for the lowest filling of the orbitals (9 atoms, 24 k-points, spin-polarised, light settings): 20 s on 4 vCPUs (AMD EPYC).", "Together these used 3.1 vCPU-hours."]}}